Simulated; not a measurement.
{"formula": "Tb3Fe5O12", "space_group": "Ia-3d", "property": "relaxed structure and ground state", "method": {"name": "PBE0", "program": "our DFT code", "in_general": "The crystal is relaxed with density functional theory in our DFT code, a plane-wave PAW code, using PBE0, a hybrid functional with a quarter of exact exchange, with spin. DFT starts from a learned potential's guess (PET-MAD or PET-OMat) where that lies near the starting structure, and from the starting structure too where the guess goes far. A few collinear magnetic orders are tried wherever a moment survives, and the relaxation keeps the starting symmetry unless such an order lowers it. All this is at 0 K, for perfectly ordered crystals, without zero-point energy, spin–orbit coupling, a Hubbard U or long-range dispersion forces. Here r²SCAN relaxes each crystal first and searches its magnetic orders. PBE0 then relaxes it again on a coarser k-mesh, and its energy is corrected to the usual mesh by the change that r²SCAN shows between the two. In HSE06, where we tested it, that leaves an error of about 2 meV per atom in an insulator, and up to 20 in a metal. Where both functionals give a crystal no moments and a gap of over 0.15 eV, and r²SCAN shows that the coarser mesh displaces its structure, that is corrected in the same way.", "caveats": ["Holding 4f in the core can leave false steps in formation energy against La and Lu, which keep it in the valence. We haven't measured them in PBE0. A frozen 4f shell overstates the lanthanides' contraction. In our r²SCAN tests against measured cells, insulators' volumes were typically 2% too large with Pr or Nd and 1 to 2% too small with Dy to Tm, against 0.5% too large with Y, La or Lu.", "Our PAW files hold the 4f electrons of Tb in the core, as those of a trivalent ion, so its 4f moments and levels are left out unless a method treats that shell by name."]}, "notes": ["Tb is calculated as trivalent, with its 4f electrons held in the core, so their moment and levels are left out. Its PAW file is pslibrary's, regenerated by Quantum ESPRESSO 7.5's atomic code with an added f projector that was set by agreement with VASP.", "Holding 4f in the core can leave false steps in formation energy against La and Lu, which keep it in the valence. We haven't measured them in PBE0. A frozen 4f shell overstates the lanthanides' contraction. In our r²SCAN tests against measured cells, insulators' volumes were typically 2% too large with Pr or Nd and 1 to 2% too small with Dy to Tm, against 0.5% too large with Y, La or Lu."], "structure": {"cell": {"a": 12.394}, "sites": [["Tb", "24c", 0.125, 0, 0.25], ["Fe", "16a", 0, 0, 0], ["Fe", "24d", 0.375, 0, 0.25], ["O", "96h", 0.0273, 0.056, 0.6506]], "relaxed_in": "PBE0", "starting_structure": "a measured one from the Crystallography Open Database", "before_relaxation": {"space_group": "Ia-3d", "cell": {"a": 12.435}, "sites": [["Tb", "24c", 0.125, 0, 0.25], ["Fe", "16a", 0, 0, 0], ["Fe", "24d", 0.375, 0, 0.25], ["O", "96h", 0.0271, 0.0562, 0.6495]]}}, "values": {"volume_Å3_per_atom": 11.9, "density_g_per_cm3": 6.61, "band_gap_eV": 3.92, "least_direct_gap_eV": 4.08, "magnetic_order_without_4f_moments": "ferrimagnetic", "net_spin_moment_without_4f_moments_μB_per_formula_unit": 5.0, "largest_atomic_spin_moment_without_4f_moments_μB": 4.03}, "measured": ["Measured at an unlisted temperature: a = 12.435 Å (Izvestiya Akademii Nauk SSSR, Neorganicheskie Materialy 9, 809, 1973; COD 1525935). The relaxed volume is 1.0% smaller. In the measured cell, the relaxed fractional coordinates put every atom within 0.02 Å of its measured place."], "notes_on_the_results": {"notes": ["Relaxed Tb₃Fe₅O₁₂: space group Ia-3d, 80 atoms in the primitive cell, 11.90 Å³ per atom, 6.61 g/cm³", "Neighbours: Tb has 8 O (4 at 2.36 and 4 at 2.45 Å). Fe1 has 6 O at 2.02 Å [FeO₆ octahedron, angles 84 to 96°]. Fe2 has 4 O at 1.86 Å [FeO₄ tetrahedron, angles 99 to 115°]. O has 2 Fe at 1.86 and 2.02 Å (126° apart) and 2 Tb at 2.36 and 2.45 Å. The shortest Tb–Fe distance is 3.10 Å, Fe–Fe 3.46 Å and Tb–Tb 3.80 Å.", "Formation energy: −2.554 eV per atom, from hcp Tb (space group P6_3/mmc), ferromagnetic bcc Fe (space group Im-3m) and O₂ molecules.", "Magnetism: undecided, since a doubled cell would be over our limit of 80 atoms, and so no order that alternates from cell to cell was tried. The results here are for the lowest order that was found without doubling the cell, which is ferrimagnetic, with a net moment of 5.00 μB per formula unit (μ₀M = 0.245 T). That doubt is from r²SCAN's search. Spins are opposed in all of the Fe1–Fe2 pairs at 3.46 Å and in none of the Fe2–Fe2 pairs at 3.80 Å. The moments within atomic spheres, whose radii are about 0.4 of each atom's shortest bond and so grow with it, are Fe1 −4.03, Fe2 3.75, O 0.07 μB. Tb's 4f moment is left out, since its 4f electrons are held in the core. r²SCAN searched the magnetic orders from 78 collinear starts, and its best with opposed spins was then relaxed in PBE0, as were parallel spins. In PBE0 it lies 182 meV per Fe below them. In r²SCAN itself, the best order with opposed spins lies 280 meV per Fe below parallel spins.", "r²SCAN had relaxed the crystal to 11.85 Å³ per atom.", "Band gap (PBE0): 3.92 eV, from the top of the valence bands at Γ in the majority spin to the bottom of the conduction bands at Γ in the other. The least direct gap within one spin is 4.08 eV, at Γ. On this structure r²SCAN's gap is 1.48 eV, and its least direct gap within one spin is 1.65 eV."]}, "run_times": {"this_calculation": ["The learned potential PET-OMat, first guess at the structure, which DFT may not use (80 atoms): 15 s on 4 vCPUs (AMD EPYC).", "Our DFT code, r²SCAN single point, 83 runs (80 atoms): from 9 s (3×3×3 k-mesh, light settings) to 3.8 min (3×3×3 k-mesh, spin-polarised, light settings) on 16 vCPUs, summing to 98 min.", "Our DFT code, r²SCAN single point, 2 runs (80 atoms, 2 k-points, spin-polarised): 37 to 38 s each on 4 vCPUs (AMD EPYC).", "Our DFT code, r²SCAN relaxation, 2 runs (80 atoms, 3×3×3 k-mesh, spin-polarised): 46 s (4 steps) and 48 s (5 steps) on 16 vCPUs.", "Our DFT code, PBE0 single point, 5 runs (80 atoms, spin-polarised): from 5.6 min to 19 min (both of those: 2 k-points) on 32 vCPUs, summing to 67 min.", "Our DFT code, PBEsol+U single point, 2 runs (80 atoms, 2×2×2 k-mesh, spin-polarised): 43 to 48 s each on 16 vCPUs (Intel Xeon).", "Our DFT code, PBE0 relaxation, 2 runs (80 atoms, 2 k-points, spin-polarised, 4 steps): 17 to 42 min each on 32 vCPUs.", "Our DFT code, r²SCAN single point with band energies, 3 runs (80 atoms, 4×4×4 k-mesh, spin-polarised): from 45 s to 99 s (both of those: bands at 8 k-points) on 16 vCPUs, summing to 3.5 min.", "Together these used 95 vCPU-hours."]}}